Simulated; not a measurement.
{"film": "amorphous InGaZnO₄ (cooled at 270 K/ps)", "defect": "an oxygen vacancy", "series": "Oxygen vacancies in amorphous InGaZnO₄ (cooled at 270 K/ps), from site to site", "method": "Plane-wave PAW DFT in our DFT code, at the one k-point (¼, ¼, ¼) and at the film's own fixed lattice. r²SCAN found the structures, with the middle of a smooth cutoff at 330 eV in the searches and then at 540 eV. HSE06, DD-PBE0 and HISS are single points at those structures, at 510 eV. DD-PBE0 has 1/ε∞ = 0.279 of exact exchange, by the film's calculated ε∞, and HISS is a double range-separated hybrid. An even number of electrons was relaxed without spin, and then tested for a lower magnetic state in r²SCAN, but in the hybrids only at saddles with a narrow gap. \"HSE06, relaxed\" is no single point, but has each structure converged again in HSE06. At each charge DFT relaxed starting structures about the site, and for a full shell that stayed there a learned potential proposed more. The lowest form at the site was taken, which needn't be the lowest in the cell. Where hops were searched, it then settled, step by step, into any lower minimum that it reaches with its electrons kept, either over less than 0.2 eV or, if that minimum is no hop away, by a way no higher than its lowest hop. Values are for the settled form unless they say otherwise. A vacancy lies at that O site of the perfect film which is left over when all O are matched to those by the least movement, so it can move while trapped electrons stay on some of the same metals. An ionised one often settles at another site, and its main level then includes that move. Annealing, which wasn't done, would let an ionised one find lower sites and the glass close up further about it, and so raise its levels. A formation energy has the Fermi level at the conduction edge, counts O from ½O₂ and H from ½H₂ at rest, and has Kumagai and Oba's correction for a charge's images. A level (q/q′) is the Fermi level at which those charges tie. Levels are counted from the same method's conduction edge in the perfect cell, with its atoms at rest, so a negative one is in the gap and a positive one in the band. That edge is at Γ, from a 2×2×2 mesh. Electrons that spread over more than a quarter of the atoms are the band's, and give no value. Atoms' shares and charges, lengths and harmonic wavenumbers are r²SCAN's. A free energy adds the ideal gas and three modes for each atom that comes or goes, and no other change in the film's vibrations or edges. To see whether the glass itself had relaxed, each full shell's form was undone, with any missing O put back in the best of up to 25 holes. A form one hop away wasn't, and may include such a gain. It's the end of one of the lowest few hops, and others may end lower. In, Ga and Zn count as bonded to O within 2.65, 2.35 and 2.5 Å, and to H within 2.45, 2.2 and 2.25. A bond to O is broken or made if it passes that by 0.15 Å on both sides. Coordinates are in Å from the O, the vacant site, the H or the middle of two H.", "film's_making": "The film is modelled by 8 cubic, periodic and stoichiometric cells of 168 atoms, with no surface and no hydrogen of their own. A learned potential cooled each from a melt, at 270 K/ps from 1,900 to 700 K, at no pressure. r²SCAN relaxed the cells to zero pressure, though a cube keeps a shear stress of about 1 GPa, and aged them: it put a vacancy (neutral, and +2) or a proton at each O, or a hydride beside each metal atom, relaxed, undid that and relaxed again, and kept any form that was over 0.04 eV lower with no O–O or metal–metal bond. A wider search can still find lower ones. A sputtered or ALD film isn't made so, and its structure may differ.", "known_errors": "At 34 sites r²SCAN's search was repeated with twice the effort and another seed. Of their 60 forms, 49 kept their energy within 0.05 eV. Seven came out lower, by up to 0.4 eV (about 30% of r²SCAN's gap), and four higher, by up to 0.75. Forms in five compositions were relaxed again in cells eight times as large, in r²SCAN at the lower cutoff and with no new search. Some bare vacancies then gave their electrons to the band, and fell by 0.4 to 1.5 eV (30% of r²SCAN's gap or more), so the small cell can hold forms that a film wouldn't. They were all three neutral ones whose filled level lay within 0.3 eV of the conduction edge, three of 13 from there to 0.7, and seven of nine at +1 within 0.6, but none of 13 deeper forms. With electrons kept at the defect, 39 levels moved by 0.05 eV (root mean square; 4% of that gap), and 81 formation energies by 0.06, but 20 others, in which more than five atoms move over 0.5 Å, by 0.18 (15%). At the same structures, 16 r²SCAN levels differed in VASP by 0.04 eV, and 40 formation energies by 0.07 (root mean squares; 3 and 5% of the gap). From each method's conduction edge, 29 levels lay on average 0.57 eV higher in r²SCAN than in the RPA with G₀W₀'s edge, and 0.40 higher in HSE06 (19 and 14% of G₀W₀'s gap). DD-PBE0's and HISS's differed from the RPA's by 2 and 5% of it (root mean squares), though their gaps are 17% wider. Where the ionised vacancy barely stays at its site, how far it settles depends on the search. ", "lab_check": "We found no measured thermodynamic level or formation energy of this defect in an amorphous film, so those and their trends with composition are unchecked. In crystalline ZnO, each method makes the vacancy deep, with no stable +1 charge, as is observed. Its filled level's depth there was 32% (1.0 eV) less than its absorption peak's energy in HSE06, which misses our bar of 0.8 eV, and 9 to 11% less in DD-PBE0 and HISS. With no bar set, 53 neutral vacancies' filled levels in amorphous InGaZnO₄ were compared with the mean optical depths of states in two sorts of transistor, which were put down to vacancies only by comparison with DFT. On average HSE06's were 17 and 31% too shallow, DD-PBE0's 36 and 13% too deep, and HISS's within 15%. HSE06's gap of amorphous InGaZnO₄ is 21% under measured ones, and DD-PBE0's and HISS's are 8 to 9% over.", "cell": {"atoms": "In24 Ga24 Zn24 O96", "side_Å": 12.96, "film's_density_g/cm³": 5.75}, "site": "cell 8, site 156 (InGaZn2), an O that was chosen at random, apart from its cell's others, but its defect then led to a lower form of the cell, in which it needn't be a typical one", "that_O_in_the_perfect_film": {"its_metals_(and_how_many_O_each_has)": "Zn at 2.01 Å (4 O), Ga at 2.04 Å (5 O), Zn at 2.14 Å (4 O), In at 2.18 Å (6 O)", "Bader_charge_e": -1.31, "electron's_potential_energy_over_the_mean_at_O_eV": 0.33, "atoms_within_3.5_Å_xyz": "O 0.00 0.00 0.00; Zn -1.91 -0.38 0.49; Ga 1.71 -0.99 0.50; Zn 0.15 1.08 1.84; In 0.64 -0.05 -2.08; O 1.99 0.64 1.69; O 1.73 -1.63 -1.27; O -1.27 -0.35 2.41; O 1.05 -2.19 1.72; O 2.50 1.19 -1.11; O -2.82 1.41 0.09; O -1.03 0.85 -2.86; O -2.92 -1.51 -0.66; Ga 2.79 1.88 0.54; Ga -0.48 -2.08 2.67; Zn -2.71 1.13 -1.88"}, "cell's_gap_eV": {"r²SCAN": 1.48, "HSE06": 2.61, "DD-PBE0": 3.59, "HISS": 3.53, "HSE06, relaxed": 2.68}, "calculated_static_permittivity_in_the_correction": 12.3, "charges": [{"charge": "+2", "starting_structures": "27, of which 2 went to another place or bonding", "film's_change": {"furthest_move": "Zn by 0.87 Å", "move_over_0.5_Å": "2 Zn, 1 O and 1 In", "bonds_broken": "1 In–O", "bonds_made": "1 In–O and 3 Zn–O"}, "atoms_within_3.5_Å_xyz": "O 1.49 0.60 1.21; Ga 1.83 -1.14 0.50; In 0.91 0.45 -2.16; O 1.49 -1.38 -1.30; O -1.30 -0.37 2.34; Zn 0.20 1.15 2.48; Zn -2.66 -0.43 0.95; O -1.02 0.71 -2.65; O 0.95 -2.27 1.59; O 2.65 1.28 -1.20; O -2.88 1.37 0.14; Ga 2.71 1.85 0.52; O -3.02 -1.32 -0.75; Ga -0.54 -2.13 2.59; Zn -2.84 0.70 -1.86", "formation_energy_eV": {"r²SCAN": 2.63, "HSE06": 2.97, "DD-PBE0": 3.87, "HISS": 4.14, "HSE06, relaxed": 3.04}, "of_which_the_images'_correction_in_r²SCAN_eV": 0.46}, {"charge": "+1", "starting_structures": "5, of which 5 gave electrons to the conduction band", "no_form": "r²SCAN found none here, and the hybrids weren't tried."}, {"charge": "0", "starting_structures": "35, of which 15 gave electrons to the conduction band", "trapped_electrons": {"of_the_highest_filled_level": "In with 4 O has 24% (and gains 0.72 e), Zn with 3 O has 18% (and gains 0.37 e)", "closest_of_those_metals": "In–Zn at 2.77 Å, against 4.11 in the perfect film"}, "film's_change": {"furthest_move": "In by 1.10 Å", "move_over_0.5_Å": "1 In and 2 Zn", "bonds_broken": "2 In–O", "bonds_made": "1 In–O and 3 Zn–O"}, "atoms_within_3.5_Å_xyz": "In 0.48 0.73 -1.33; Zn 0.01 1.07 1.39; Ga 1.92 -1.13 0.54; O 1.52 -1.28 -1.24; O 1.91 0.53 1.53; O -1.26 -0.34 2.30; Zn -2.65 -0.41 0.92; O 0.98 -2.26 1.61; O -1.08 0.74 -2.71; O 2.65 1.38 -1.11; O -2.94 1.38 0.12; O -3.01 -1.33 -0.78; Ga -0.50 -2.08 2.62; Ga 2.82 1.89 0.61; Zn -2.86 0.56 -1.91; O -1.07 2.44 2.26", "trapped_electrons'_Kohn–Sham_level_eV": {"r²SCAN": -0.61, "HSE06": -1.16, "DD-PBE0": -2.01, "HISS": -1.61, "HSE06, relaxed": -1.29}, "formation_energy_eV": {"r²SCAN": 3.61, "HSE06": 3.49, "DD-PBE0": 3.57, "HISS": 4.01, "HSE06, relaxed": 3.48}}], "level_(+2/0)_from_the_conduction_edge_eV": {"r²SCAN": 0.49, "HSE06": 0.26, "DD-PBE0": -0.15, "HISS": -0.06, "HSE06, relaxed": 0.22}, "stable_charge_at_the_conduction_edge,_before_any_hop": {"r²SCAN": "+2", "HSE06": "+2", "DD-PBE0": "0", "HISS": "0", "HSE06, relaxed": "+2"}, "those_methods_agree_on_it": false, "notes": ["Adding this defect and undoing it lowered the cell by 1.24 eV in r²SCAN, so the search began again from the lower cell, in which the chosen O may have moved, and all values are counted from that.", "At charge 0, r²SCAN's search found a way under 0.2 eV high on which it gives electrons to the conduction band."], "note_on_the_runs": "A run of rough relaxations has up to four, with the time of all and the steps of the longest.", "run_times": ["rough r²SCAN relaxations of a search, in our DFT code, 101 runs (167 to 168 atoms): 49 to 1,140 s each on 8 vCPUs (AMD EPYC, Intel Xeon).", "relaxations with a learned potential, and not DFT, 7 runs (167 atoms): 5 to 8 s each on one shared H100.", "r²SCAN relaxation and single point, in our DFT code, 7 runs (167 to 168 atoms): 211 to 320 s each on 8 vCPUs (AMD EPYC, Intel Xeon).", "single points in HSE06, DD-PBE0, HISS, with the search for lower states, in our DFT code, 3 runs (167 to 168 atoms): 37 to 53 s each on one H200.", "HSE06 relaxation and single point, in our DFT code, 3 runs (167 to 168 atoms): 20 to 34 s each on one H200.", "rough r²SCAN relaxations of a search, in our DFT code, 2 runs (167 atoms): 225 to 328 s each on 4 vCPUs (AMD EPYC, Intel Xeon).", "the molecule O₂ in each method, in our DFT code (2 atoms): 69 s on one H200.", "r²SCAN force constants by finite differences, in our DFT code (168 atoms): 440 s on 8 vCPUs (Intel Xeon).", "single points in r²SCAN, HSE06, DD-PBE0, HISS, with the search for lower states, in our DFT code (168 atoms): 136 s on one H200.", "single points in HSE06, with the search for lower states, in our DFT code (168 atoms): 38 s on one H200."]}